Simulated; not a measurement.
{"formula": "BaPTe3", "space_group": "P2_1/c", "property": "vacancy", "of": {"defect": "P vacancy", "charge": 0}, "method": {"name": "r²SCAN+rVV10 supercell, relaxed in a fixed cell", "program": "dft", "known_error": "In 25 pure metals the vacancy's energy was 0.3 eV from the measured one on average and up to 1.1 eV off, and five vacancies other than O's in compounds with a gap were 0.2 to 1.1 eV too low; no alloy or metallic compound was checked, and of magnetic compounds only two oxides, whose O vacancies were 0.3 and 0.9 eV too high."}, "notes": ["It is in a supercell of 60 atoms that repeats every 11.4 Å.", "In the compound the chemical potential of P is at most its element's, and wherever it is lower, the vacancy costs less by as much.", "Only the neutral defect was calculated, though in a crystal with a gap a charged one may cost less.", "The values leave out spin–orbit coupling.", "The remaining notes are on the crystal's structure and ground state.", "The gap in r²SCAN+rVV10 is typically 20 to 30% too narrow, by our tests."], "values": {"formation_energy_with_its_atom_put_in_its_element_eV": 1.39, "the_same_with_no_atom_moved_eV": 3.74, "element_as": "black P (space group Cmce; measured enthalpies usually start from red P or else from white P, which lies higher)", "change_of_net_moment_muB": 1.0}, "structure": {"cell": {"a": 7.745, "b": 8.346, "c": 13.169, "beta": 124.66}, "sites": [["Ba", "4e", 0.2212, 0.0903, 0.2531], ["P", "4e", 0.1023, 0.6046, 0.0579], ["Te", "4e", 0.1449, 0.1991, 0.9597], ["Te", "4e", 0.2718, 0.7159, 0.9617], ["Te", "4e", 0.3493, 0.5023, 0.2667]], "relaxed_in": "r²SCAN+rVV10", "starting_structure": "a calculated one from the Alexandria database"}, "ground_state": {"method": "r²SCAN+rVV10", "program": "dft", "energy_above_hull_meV_per_atom": 16, "magnetic_order": "none"}, "notes_on_the_results": {"notes": ["Relaxing moves the nearest atoms: 1 P by 0.05 Å inwards; 3 Te by between 1.50 Å inwards and 0.27 Å outwards. The distances that shorten by 0.4 Å or more, to under 3.6 Å, are 1 Te–Te from 4.09 to 2.77 Å, 1 Te–Te from 3.97 to 2.81 Å and 1 P–Te from 3.70 to 3.01 Å.", "The crystal's gap in r²SCAN+rVV10 is 1.35 eV, and the vacancy leaves 1.0 electrons in it, about 0.6 eV above the valence band. Its empty levels lie down to about 0.3 eV under the conduction band.", "A learned potential (PET-OMat) gave DFT its first guess. It also pushed the atoms around this vacancy to look for other minima, and the lowest that it reached in that way led DFT to a higher form. From the undistorted crystal, DFT reached the same energy. Also relaxed: the same site from a pushed guess, 0.06 eV higher (its largest move is Te's 1.82 Å, its shortest new contact is Te–Te at 2.74 Å and its highest filled level lies about 0.6 eV above the valence band)."]}, "run_times": {"this_property": ["The learned potential PET-OMat, relaxations of a supercell with a vacancy (59 atoms, 1 defect position): 59 s on 16 vCPUs (AMD EPYC).", "r²SCAN+rVV10 relaxation in a fixed cell, 7 runs (4 k-points): from 38 s (60 atoms, 5 steps) to 96 s (59 atoms, 17 steps) on 16 vCPUs, summing to 6.8 min.", "r²SCAN+rVV10 single point, 10 runs: from 10 s (20 atoms, 24 k-points) to 89 s (59 atoms, 8 k-points, spin-polarised) on 16 vCPUs, summing to 8.5 min.", "r²SCAN+rVV10 single point (20 atoms, 12 k-points): 32 s on 4 vCPUs (Intel Xeon).", "Together these used 4.4 vCPU-hours.", "Its runs, timed or not, include those on the perfect crystal, but not any shared ones behind its element's energy."]}}